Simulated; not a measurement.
{"formula": "C2H6BiN9OS", "space_group": "P-1", "property": "relaxed structure and formation energy", "method": {"name": "r²SCAN+rVV10", "program": "dft", "known_error": "On molecular and organic crystals with hydrogen in our tests, none with a Hubbard U, it put 14 formation energies 0.1 eV per atom below their measured enthalpies, and made volumes 5% too small, on average. Its competing phases and elements may have used one too. Put on one zero, their energies agreed within 0.13 meV per atom in nine of ten, but about one magnetic run in fifty ended in another state."}, "notes": ["The values with spin–orbit coupling rest on a further run, with no atom moved. All the others leave it out. In our tests on four compounds of Pb, formation energies lay 0.12 eV per atom below measured enthalpies on average without the coupling, and 0.03 below with it.", "The hull is built from a list of measured and predicted phases of these elements, in the same method. Most of those were relaxed by a learned potential and then loosely by DFT, which in a few left the potential's cell as it was.", "Without spin–orbit coupling, which lowers free atoms of Tl, Pb, Bi and Po, the cohesive energy is too high.", "The formation energy leaves out zero-point energy, which matters with so much hydrogen.", "An organic compound can lie far above the hull and still keep, since its bonds change only over high barriers.", "The groups are judged by their atoms' distances, and leave out bonds to metals.", "A label such as C1 counts that element's sites, in the structure's order.", "Our list of phases has no other structure of this formula, so none was compared.", "r²SCAN makes azides too stable beside N₂. In our tests without dispersion, 11 metal azides all came out below their measured formation enthalpies (Gray and Waddington, 1956, Proc. R. Soc. Lond. A 235, 106), by 0.5 to 1.1 eV for each N₃ group. So an azide can seem stable though the real one would release energy by giving off N₂.", "Without spin–orbit coupling, the gap in r²SCAN+rVV10 of a compound of Pb, Bi or Po can be far wider than the real one, as it is in PbTe and Bi₂Te₃.", "With spin–orbit coupling a gap in r²SCAN+rVV10 is usually too narrow, so it needn't be nearer the real one than the gap without."], "structure": {"cell": {"a": 6.309, "b": 6.876, "c": 11.391, "alpha": 98.26, "beta": 103.97, "gamma": 104.64}, "sites": [["Bi", "2i", 0.2221, 0.3259, 0.0457], ["C", "2i", 0.121, 0.1533, 0.4055], ["C", "2i", 0.4193, 0.7381, 0.5595], ["O", "2i", 0.3105, 0.3697, 0.2657], ["N", "2i", -0.0083, 0.6207, 0.3226], ["N", "2i", 0.0064, 0.5943, 0.2239], ["N", "2i", 0.0224, 0.5657, 0.1195], ["N", "2i", 0.1272, 0.9336, 0.9242], ["N", "2i", 0.2715, 0.8722, 0.8948], ["N", "2i", 0.4087, 0.812, 0.8633], ["N", "2i", 0.411, 0.1652, 0.6944], ["N", "2i", 0.4394, 0.2595, 0.7911], ["N", "2i", 0.4705, 0.3597, 0.8932], ["H", "2i", 0.0489, 0.8851, 0.6596], ["H", "2i", 0.1323, 0.0258, 0.451], ["H", "2i", 0.1601, 0.2954, 0.4737], ["H", "2i", 0.2857, 0.6721, 0.6002], ["H", "2i", 0.3889, 0.8715, 0.5258], ["H", "2i", 0.4295, 0.6266, 0.4846], ["S", "2i", 0.3197, 0.176, 0.3169]], "relaxed_in": "r²SCAN+rVV10", "before_relaxation": {"source": "a measured one from the Crystallography Open Database", "space_group": "P-1", "cell": {"a": 6.358, "b": 6.942, "c": 11.574, "alpha": 97.73, "beta": 103.35, "gamma": 104.6}, "sites": [["Bi", "2i", 0.2186, 0.3277, 0.0451], ["C", "2i", 0.1225, 0.1544, 0.4038], ["C", "2i", 0.4271, 0.7409, 0.57], ["O", "2i", 0.3011, 0.359, 0.2594], ["N", "2i", 0.0025, 0.6257, 0.3172], ["N", "2i", 0.0134, 0.5968, 0.22], ["N", "2i", 0.0224, 0.5634, 0.116], ["N", "2i", 0.1284, 0.9334, 0.9277], ["N", "2i", 0.2722, 0.8738, 0.8974], ["N", "2i", 0.4079, 0.8149, 0.8659], ["N", "2i", 0.4151, 0.1759, 0.7009], ["N", "2i", 0.4432, 0.2683, 0.7949], ["N", "2i", 0.4737, 0.3669, 0.8949], ["H", "2i", 0.0293, 0.8811, 0.6476], ["H", "2i", 0.1366, 0.0518, 0.4506], ["H", "2i", 0.1565, 0.2831, 0.4575], ["H", "2i", 0.3051, 0.69, 0.604], ["H", "2i", 0.4019, 0.8513, 0.5324], ["H", "2i", 0.4343, 0.6342, 0.5104], ["S", "2i", 0.3141, 0.1716, 0.3131]]}}, "values": {"formation_energy_eV_per_atom": 0.1, "energy_above_hull_meV_per_atom": 437, "cohesive_energy_eV_per_atom": 3.95, "band_gap_eV": 3.09, "gap_is_direct": false, "least_direct_gap_eV": 3.23, "density_g_per_cm3": 3.03, "volume_Å3_per_atom": 11.32, "magnetic_order": "none", "formation_energy_with_spin_orbit_eV_per_atom": 0.124, "band_gap_with_spin_orbit_eV": 2.53, "least_direct_gap_with_spin_orbit_eV": 2.66, "covalent_groups_of_non_metals_per_formula_unit": {"C2H6OS": 1, "N3": 3}, "dimensions_of_bonding": 2, "is_polar": false, "nearest_neighbours_Å": {"C–H": 1.09, "N–N": 1.14, "O–S": 1.54, "Bi–O": 2.39}, "neighbours": {"Bi": "1 O at 2.39 Å and 7 N at 2.39 to 2.76 Å [1 more N at 3.10 Å]", "C1 and C2": "3 H at 1.09 Å and 1 S at 1.78 to 1.79 Å", "O": "1 S at 1.54 Å and 1 Bi at 2.39 Å (S–O–Bi 116°)", "N1 and N7": "1 N at 1.14 Å", "N2, N5 and N8": "2 N at 1.14 to 1.21 Å (178 to 180° apart)", "N3, N4 and N9": "1 N at 1.19 to 1.21 Å and 2 Bi at 2.39 to 2.70 Å", "N6": "1 N at 1.16 Å and 1 Bi at 2.76 Å (N–N–Bi 141°)", "H1, H2, H3, H4, H5 and H6": "1 C at 1.09 Å", "S": "1 O at 1.54 Å and 2 C at 1.78 and 1.79 Å"}, "lowest_mixture_of_other_formulas": [{"formula": "C3H6N6", "space_group": "P2_1/c", "share_of_atoms": 0.375, "formation_energy_eV_per_atom": -0.23}, {"formula": "NH4CH2O2N", "space_group": "Ibam", "share_of_atoms": 0.275, "formation_energy_eV_per_atom": -0.731, "structure_is_from": "the Materials Project"}, {"formula": "N2", "space_group": "P4_2/mnm", "share_of_atoms": 0.25, "formation_energy_eV_per_atom": -0.047, "structure_is_from": "the Materials Project"}, {"formula": "Bi2S3", "space_group": "Pnma", "share_of_atoms": 0.083, "formation_energy_eV_per_atom": -0.454, "structure_is_from": "the Materials Project"}, {"formula": "Bi", "share_of_atoms": 0.017}], "energy_above_that_mixture_meV_per_atom": 437}, "measured": ["Measured at 298 K: a = 6.358 Å, b = 6.942 Å, c = 11.574 Å, α = 97.73°, β = 103.35° and γ = 104.60° (Inorganic Chemistry, 2013; COD 4334927). The relaxed volume is 3.8% smaller. In the measured cell, the relaxed fractional coordinates put every atom but H within 0.12 Å of its measured place, and every H within 0.29 Å. A measured place of H is often rough, above all where it was found with X-rays, which hardly see H and put it too near the atom that it is bonded to.", "Measured: volume 11.77 Å³/atom (298 K, diffraction).", "Measured: volume 11.63 Å³/atom (173 K, diffraction)."], "notes_on_the_results": {"notes": ["DFT reaches this structure both by itself and after a learned potential has taken the relaxation's first steps. No distortion of lower symmetry was looked for, except any that an order of spins or orbitals brings, so the crystal may be unstable against one.", "Through its 1 O and 7 N, Bi shares edges with 3 Bi. That count leaves out C and S.", "The strongest bonds, judged by their lengths, form layers, and the shortest contact between those is H–H at 2.18 Å. Between atoms other than H it is C–N at 3.16 Å.", "The formation energy is relative to rhombohedral Bi, graphite, O₂ molecules, N₂ molecules, H₂ molecules and orthorhombic S₈.", "The relaxed crystal is itself among the listed phases, and the Materials Project or the COD lists a sample in its space group.", "No moments survive from a start with parallel spins.", "The band gap is indirect, from Γ to the zone-boundary point k = (0.5, 0, 0). The least direct gap lies at a point near k = (0.35, −0.1, 0.2). Here k is in the reciprocal axes of the conventional cell."]}, "run_times": {"relaxation_and_ground_state": ["The learned potential PET-MAD, first guess at the structure, which DFT may not use (40 atoms): 28 s on 4 vCPUs (AMD EPYC).", "r²SCAN+rVV10 single point, 3 runs (40 atoms): from 8 s (18 k-points) to 14 s (24 k-points, spin-polarised) on 16 vCPUs (AMD EPYC), summing to 35 s.", "r²SCAN+rVV10 relaxation, 3 runs (40 atoms): from 20 s (90 k-points, 2 steps) to 41 s (24 k-points, 12 steps) on 16 vCPUs (AMD EPYC), summing to 97 s.", "r²SCAN+rVV10 single point with band energies, 3 runs (40 atoms, 24 k-points): from 12 s (bands at 44 k-points) to 21 s (bands at 113 k-points) on 16 vCPUs (AMD EPYC), summing to 45 s.", "r²SCAN+rVV10+SOC single point with band energies, 2 runs (40 atoms, 18 k-points): 22 s (bands at 15 k-points) and 26 s (with a search for the band edges over many further k-points) on 16 vCPUs (AMD EPYC).", "Together these used 62 vCPU-minutes."]}}